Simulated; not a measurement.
{"formula": "WC", "space_group": "P-6m2", "property": "the elastic constants, and the bulk, shear and Young's moduli, in a hybrid", "method": {"name": "small strains in a hybrid, starting from the crystal as relaxed in r²SCAN0", "program": "dft", "run_in": "r²SCAN0", "as_run": ["The DFT code strained the relaxed crystal in r²SCAN0. Its stresses are corrected for a coarse k-mesh by runs of r²SCAN. r²SCAN has next to no gap there, so that correction is rough. With unscreened exchange a metal's shear constants may be further off."], "in_general": "The crystal is strained slightly along each independent direction, in the hybrid that relaxed it and its own magnetic order. Each cell's atoms are relaxed on a coarse k-mesh, and r²SCAN's change of stress on a fine one corrects for that, except in a magnetic or correlated insulator, or where a strain nearly closes r²SCAN's gap. The moduli are Hill's means at 0 K. The DFT code relaxes the crystal and each strained cell's atoms, and gives the stresses. Our own scripts combine them and fit the constants."}, "caution": "Some of these results are doubtful; see the notes after them.", "values": {"bulk_modulus_in_GPa": 439, "shear_modulus_in_GPa": 333, "Young's_modulus_in_GPa": 797}, "structure": {"cell": {"a": 2.894, "c": 2.822}, "sites": [["W", "1a", 0, 0, 0], ["C", "1d", "1/3", "2/3", 0.5]], "relaxed_in": "r²SCAN0", "starting_structure": "a measured one from the Crystallography Open Database"}, "notes_on_the_results": {"notes": ["The DFT code strained the relaxed crystal in r²SCAN0. Its stresses are corrected for a coarse k-mesh by runs of r²SCAN. r²SCAN has next to no gap there, so that correction is rough. With unscreened exchange a metal's shear constants may be further off.", "Elastic constants in GPa (atoms relaxed under strains of about 2%, x along a and y in the plane of a and b): C₁₁ = 812, C₁₂ = 260, C₁₃ = 179, C₃₃ = 1106, C₄₄ = 354.", "A polycrystal, by Hill's mean: bulk modulus 439 GPa, shear modulus 333 GPa, Young's modulus 797 GPa, Poisson's ratio 0.20.", "With 4,096 k-points on the coarse mesh in place of 2,744, the bulk and shear moduli are 439 and 331 GPa, and single strains' stiffnesses move by up to 2%.", "Held at the hybrid's lattice and not its own, and with its atoms relaxed, r²SCAN gives a bulk modulus of 435 GPa and a shear modulus of 310 GPa."], "on_the_method": {"caveats": ["With 4,096 k-points on the coarse mesh in place of 2,744, the bulk and shear moduli are 439 and 331 GPa, and single strains' stiffnesses move by up to 2%."]}}, "run_times": {"this_calculation": ["r²SCAN relaxation in a fixed cell for the elastic constants, 5 runs (2 atoms, 22,736 k-points): from 4 s (1 step) to 35 s (3 steps) on 16 vCPUs, summing to 86 s.", "r²SCAN0 relaxation in a fixed cell for the elastic constants, 4 runs (2 atoms, 14×14×14 k-mesh): from 65 s (1 step) to 8.3 min (4 steps) on 16 vCPUs, summing to 16 min.", "r²SCAN single point for the elastic constants, 10 runs (2 atoms): from 2 s (14×14×14 k-mesh) to 8 s (16×16×16 k-mesh) on 4 vCPUs (AMD EPYC), summing to 47 s.", "r²SCAN single point for the elastic constants, 2 runs (2 atoms, 22,736 k-points): 9 to 14 s each on 16 vCPUs (AMD EPYC).", "r²SCAN0 single point for the elastic constants, 4 runs (2 atoms, 16×16×16 k-mesh): 55 s to 4.6 min each on 16 vCPUs, summing to 9.7 min.", "Together these used 7.5 vCPU-hours."]}}